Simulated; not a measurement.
{"formula": "Sc3CoC4", "space_group": "Immm", "property": "surface energy and work function", "of": {"face": "(1 0 1)", "termination": "half a plane of Sc, with Sc at 0.62 Å and 2 C at 1.24 Å beneath it as cut"}, "method": {"name": "r²SCAN on a slab", "program": "dft"}, "notes": ["Those differ slightly, which adds to the error of any difference between the runs, and can by itself fail a check.", "The cut leaves half of one plane on each side, and a face that ends in a whole plane can have very different values.", "The slab is bare and stoichiometric. A learned potential (PET-OMat) chose its cut and starting positions, from which r²SCAN relaxed it."], "caution": "Some of these results are doubtful; see the notes after them.", "values": {"surface_energy_J_per_m2": null, "work_function_eV": null}, "structure": {"cell": {"a": 3.429, "b": 4.324, "c": 11.922}, "sites": [["Sc", "2a", 0, 0, 0], ["Sc", "4j", 0.5, 0, 0.3118], ["Co", "2c", 0.5, 0.5, 0], ["C", "8l", 0, 0.3324, 0.3764]], "relaxed_in": "r²SCAN", "starting_structure": "a measured one from the Crystallography Open Database", "slab": {"atoms": 64, "thickness_A": 13.2, "surface_cell": {"a": 6.57, "b": 8.65, "gamma": 70.8}}}, "ground_state": {"method": "r²SCAN", "program": "dft", "energy_above_hull_meV_per_atom": 0, "magnetic_order": "antiferromagnetic"}, "notes_on_the_results": {"notes": ["The slab, or the cell that it's set against, may not have kept the crystal's state of spins and orbitals. So its figures are unreliable, and none is given as a value.", "The cut breaks 29.8 Sc–C (2.37 Å), 26.1 Sc–Sc (3.12 to 3.43 Å) and 14.9 Sc–Co (2.76 to 2.82 Å) bonds per nm², for the two new faces together.", "The remaining notes are on the crystal's structure and ground state.", "DFT often gives a metal weak moments that the real one lacks, so this one's may not be real."], "on_the_method": {"known_error": "None applies, since it gives no value."}}, "run_times": {"this_property": ["The learned potential PET-OMat, first guess at the structure, which DFT may not use (16 atoms): 7 s on 4 vCPUs (AMD EPYC).", "The learned potential PET-OMat, screening and relaxations of candidate slabs, 4 runs (at most 96 atoms): from 55 s (1 face) to 7.6 min (14 faces) on 16 vCPUs (AMD EPYC), summing to 12 min.", "r²SCAN relaxation in a fixed cell (32 atoms, 49 k-points, spin-polarised, cell with vacuum, 5 steps): 6 s on one H100 GPU.", "r²SCAN relaxation in a fixed cell, 4 runs (64 atoms, 30 k-points, spin-polarised, cell with vacuum): from 12 min (7 steps) to 15 min (6 steps) on 16 vCPUs (AMD EPYC), summing to 54 min.", "r²SCAN single point, 2 runs (spin-polarised): 6 s (32 atoms, 100 k-points, cell with vacuum) and 6 s (16 atoms, 1,100 k-points) on one H100 GPU.", "r²SCAN single point, 4 runs (spin-polarised): from 1.9 min (16 atoms, 1,260 k-points) to 14 min (64 atoms, 63 k-points, cell with vacuum) on 16 vCPUs (AMD EPYC), summing to 30 min.", "r²SCAN relaxation in a fixed cell, with its SCF unconverged (96 atoms, 20 k-points, spin-polarised, cell with vacuum): 27 min on 16 vCPUs (AMD EPYC).", "r²SCAN relaxation in a fixed cell (96 atoms, 20 k-points, spin-polarised, cell with vacuum, 6 steps): 15 min on one H100 GPU.", "r²SCAN single point, with its SCF unconverged (96 atoms, 35 k-points, spin-polarised, cell with vacuum): 61 min on 16 vCPUs (Intel Xeon).", "r²SCAN single point (96 atoms, 35 k-points, spin-polarised, cell with vacuum): 6.9 min on one H100 GPU.", "Together these used 49 vCPU-hours and 22 min of an H100.", "These runs were for 4 cuts of its faces together."]}}